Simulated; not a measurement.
{"formula": "TlSbO4", "space_group": "Cmmm", "property": "relaxed structure and formation energy", "method": {"name": "r²SCAN", "program": "our DFT code", "known_error": "On oxides and halides in our tests, it missed measured formation enthalpies by 0.07 eV per atom and volumes by 1% on average. Its competing phases and elements may have used any of our builds. Put on one zero, their energies agreed within 0.13 meV per atom in nine of ten, but about one magnetic run in fifty ended in another state."}, "notes": ["A learned potential took the relaxation's first steps, and DFT finished it. No distortion of lower symmetry was looked for, except any that an order of spins or orbitals brings, so the crystal may be unstable against one.", "The values with spin–orbit coupling rest on a further run, with no atom moved. All the others leave it out. In our tests on six compounds, our DFT code and VASP differed by 0.01 eV per atom on average in the coupling's effect on the formation energy.", "The hull is built from a list of measured and predicted phases of these elements, in the same method. Most of those were relaxed by a learned potential and then loosely by DFT, which in a few left the potential's cell as it was.", "Without spin–orbit coupling, which lowers free atoms of Tl, Pb, Bi and Po, the cohesive energy is too high.", "A label such as O1 counts that element's sites, in the structure's order.", "The formation energy is relative to hcp Tl, rhombohedral Sb and O₂ molecules."], "caution": "Some of these results are doubtful; see the notes after them.", "values": {"formation_energy_eV_per_atom": -1.188, "energy_above_hull_meV_per_atom": 58, "cohesive_energy_eV_per_atom": 3.85, "band_gap_eV": 0.34, "gap_is_direct": true, "least_direct_gap_eV": 0.34, "density_g_per_cm3": 8.17, "volume_Å3_per_atom": 13.21, "magnetic_order": "none", "formation_energy_with_spin_orbit_eV_per_atom": -1.163, "band_gap_with_spin_orbit_eV": 0.36, "least_direct_gap_with_spin_orbit_eV": 0.36, "dimensions_of_bonding": 3, "is_polar": false, "nearest_neighbours_Å": {"Sb–O": 1.95, "Tl–O": 2.18}, "neighbours": {"Tl": "6 O (4 at 2.18 and 2 at 2.34 Å) [TlO₆ octahedron, angles 85 to 95°]", "Sb": "6 O (2 at 1.95 and 4 at 2.05 Å) [SbO₆ octahedron, angles 76 to 104°]", "O1": "1 Sb at 1.95 Å and 2 Tl at 2.18 Å", "O2": "2 Sb at 2.05 Å (104° apart) and 1 Tl at 2.34 Å"}, "shortest_distances_of_other_pairs_Å": {"Tl–Tl": 3.22, "Sb–Sb": 3.22, "Tl–Sb": 3.78}, "lowest_mixture_of_other_formulas": [{"formula": "TlSb2O6", "space_group": "P-31m", "share_of_atoms": 0.6, "formation_energy_eV_per_atom": -1.38, "structure_is_by_analogy": true}, {"formula": "Tl3SbO7", "space_group": "Cmcm", "share_of_atoms": 0.367, "formation_energy_eV_per_atom": -1.031, "structure_is_from": "Alexandria"}, {"formula": "O2", "space_group": "C2/m", "share_of_atoms": 0.033, "formation_energy_eV_per_atom": -0.028, "structure_is_from": "the Materials Project"}], "energy_above_that_mixture_meV_per_atom": 19}, "structure": {"cell": {"a": 6.839, "b": 7.208, "c": 3.216}, "sites": [["Tl", "2a", 0, 0, 0], ["Sb", "2c", 0.5, 0, 0.5], ["O", "4h", 0.2149, 0, 0.5], ["O", "4i", 0, 0.3244, 0]], "relaxed_in": "r²SCAN", "before_relaxation": {"source": "a calculated one from the Open Quantum Materials Database", "space_group": "Cmmm", "cell": {"a": 6.87, "b": 7.215, "c": 3.243}, "sites": [["Tl", "2a", 0, 0, 0], ["Sb", "2c", 0.5, 0, 0.5], ["O", "4h", 0.2139, 0, 0.5], ["O", "4i", 0, 0.3234, 0]]}}, "notes_on_the_results": {"notes": ["With a gap as narrow as this crystal's, r²SCAN can put the wrong valley lowest, as it does in Ge.", "Through its 6 O, Tl shares edges with 2 Tl, and corners with 8 Sb. Through its 6 O, Sb shares edges with 2 Sb, and corners with 8 Tl.", "The crystal lies 58 meV per atom above another structure of this formula, one built by analogy with a form of TmSbO₄, in space group P2_1/c. That structure has a formation energy of −1.246 eV per atom and 12.6 Å³ per atom, and is listed with 24 atoms in its primitive cell. On its own mesh of k-points, that structure's gap is 0.7 eV in r²SCAN (a full calculation, which looks between those k-points, may find it up to 1 eV narrower, or closed).", "The relaxed crystal is itself among the listed phases, one built by analogy with a form of GaSbO₄.", "No moments survive from a start with parallel spins.", "The band gap is direct, at Γ.", "Spin–orbit coupling changes the gap by at most a third, and on average narrows the direct gaps by under a third of the least one, so the bands are taken not to be inverted by it.", "In r²SCAN, a gap as narrow as this crystal's is often half the real one, or less."]}, "run_times": {"relaxation_and_ground_state": ["The learned potential PET-MAD, first guess at the structure, which DFT may not use (6 atoms): 12 s on 4 vCPUs (Intel Xeon).", "Our DFT code, r²SCAN single point, 5 runs (6 atoms): from 5 s (144 k-points, light settings) to 9 s (512 k-points) on 4 vCPUs (AMD EPYC), summing to 33 s.", "Our DFT code, r²SCAN relaxation (6 atoms, 216 k-points, 7 steps): 10 s on 4 vCPUs (AMD EPYC).", "Our DFT code, r²SCAN single point with band energies, 2 runs (6 atoms, 300 k-points): 6 s (bands at 4 k-points) and 11 s (bands at 240 k-points) on 4 vCPUs (AMD EPYC).", "Our DFT code, r²SCAN+SOC single point with band energies (6 atoms, 144 k-points, bands at 9 k-points): 9 s on 4 vCPUs (AMD EPYC).", "Our DFT code, r²SCAN+SOC single point with band energies (6 atoms, 144 k-points, with a search for the band edges over many further k-points): 5 s on 16 vCPUs (AMD EPYC).", "Together these used 6.7 vCPU-minutes."]}}